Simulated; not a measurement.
{"formula": "Bi2CuUS6", "space_group": "R3", "property": "magnetic ordering temperature, exchange couplings and magnons", "method": {"name": "r²SCAN+rVV10 fit to collinear orders' energies, with a classical Monte Carlo", "program": "The DFT code and UppASD 6.0.2", "known_error": "Our tests had too few crystals with such spins to give its error."}, "notes": ["These values belong to the calculated collinear order, which may well not be the real one, and another order would have others.", "The couplings are from the energies of collinear orders, with the relaxed crystal held. 10 runs were made, in cells of up to 40 atoms. The k-meshes have 12 to 25 points.", "The Curie–Weiss temperature is much rougher than an ordering temperature, and can have the wrong sign where couplings compete.", "With the same couplings, quantum spins S would have mean-field and Curie–Weiss temperatures (S + 1)/S times as large as these classical ones.", "The remaining notes are on the crystal's structure and ground state.", "A partly filled 5f shell has several states in r²SCAN, and a calculation can end in one that is up to 0.1 eV per atom above the lowest, with another gap and another ranking of the magnetic orders.", "The ground state's moments on uranium are the spins alone, without the orbital moments that spin–orbit coupling brings. The real moments on uranium, and their order, may be quite different, or they may vanish.", "r²SCAN puts the filled 5f levels of uranium too high and the empty ones too low, so the real gap may be much wider than r²SCAN's.", "The ground state's two gaps alone don't show whether spin–orbit coupling has inverted the bands.", "With spin–orbit coupling a gap in r²SCAN+rVV10 is usually too narrow, unless the bands are inverted, so it needn't be nearer the real one than the gap without.", "r²SCAN+rVV10 can choose the wrong magnetic order, or give one to a crystal that really has none."], "caution": "Some of these results are doubtful; see the notes after them.", "structure": {"cell": {"a": 6.829, "c": 18.456}, "sites": [["Bi", "3a", 0, 0, 0], ["Bi", "3a", 0, 0, 0.4854], ["Cu", "3a", 0, 0, 0.2335], ["U", "3a", 0, 0, 0.8045], ["S", "9b", 0.0122, 0.3774, 0.5601], ["S", "9b", 0.039, 0.707, 0.3932]], "relaxed_in": "r²SCAN+rVV10", "starting_structure": "a calculated one from the Alexandria database"}, "values": {"curie_temperature_K": null}, "ground_state": {"method": "r²SCAN+rVV10", "program": "dft", "energy_above_hull_meV_per_atom": 83, "magnetic_order": "ferromagnetic", "kind_of_order_is_decided_in_this_method": false}, "notes_on_the_results": {"notes": ["The fit is too poor for any of the figures below to be given as a value. Such a misfit comes from couplings of more than two spins, from orbitals that are filled differently in different orders, or from longer couplings than could be fitted.", "They are fitted to E = −Σ J e·e over pairs of unit vectors, so a positive J favours parallel spins. There are 2 couplings, out to 7.3 Å, which take in those of longer bonds. The fit misses the energies by 0.02 meV per spin, where those energies span 0.28 meV per spin. The spins are U 1.0 μB, by the orders' net moments. Spin–orbit coupling is left out, and the functional describes the f moments of U badly, so what follows may be far from the truth.", "The chief couplings in meV, each with the first atom's number of such neighbours: U–U +0.04 (6 at 6.83 Å), +0.03 (6 at 7.31 Å).", "All of one atom's couplings add up to: U +0.41 meV.", "In the model this order is stable against every small turn, so no spiral, canting or other order lies lower.", "In a classical Monte Carlo (UppASD) it orders at 1.3 K, against 1.6 K in mean field. The Curie–Weiss temperature is +1.6 K for these classical spins.", "Magnons, by UppASD's linear spin-wave theory without anisotropy: their band is 1.1 meV wide, and the stiffness D of ħω = Dq² is 6.7 meV Å². That is an exchange stiffness A of 0.01 pJ/m.", "The remaining notes are on the crystal's structure and ground state.", "The magnetic order is undecided, since the lowest states are too close to rank with confidence.", "The gap depends on the order: in r²SCAN+rVV10 and on the same k-points, another state, with opposed spins and no net moment, has a gap that is 0.09 eV wider."]}, "run_times": {"this_property": ["r²SCAN+rVV10 single point, 10 runs (spin-polarised): from 9 s (20 atoms, 25 k-points) to 66 s (40 atoms, 12 k-points) on 16 vCPUs (Intel Xeon), summing to 5.7 min.", "UppASD, classical Heisenberg Monte Carlo temperature scan with the model's ground state and spin waves (1 spin and 6 couplings per cell, supercells of some thousands of spins): 20 s on 16 vCPUs (AMD EPYC).", "Together these used 96 vCPU-minutes."]}}